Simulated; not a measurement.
{"formula": "PtAlTaO6", "space_group": "P4_2nm", "property": "spin–orbit splittings at the band edges", "method": {"name": "r²SCAN with spin–orbit coupling", "program": "dft", "known_error": "In our tests on 11 semiconductors with no atom heavier than tellurium, r²SCAN's split-off energies were typically 5% under the measured ones (in Carrier and Wei, arXiv:cond-mat/0403409), while its gaps are usually too narrow, and its spin splittings have had only one test against measurement (Sakano et al., arXiv:1205.3005)."}, "notes": ["The bands, and so the gap, were made self-consistent with spin–orbit coupling, with no atom moved.", "Coordinates of k are in the reciprocal axes of the conventional cell.", "The remaining notes are on the crystal's structure and ground state.", "In our tests on compounds of Rh, Ir, Pd, Pt or Au with oxygen or a halogen, the gap in r²SCAN was typically 30 to 50% narrower than HSE06's, which may itself be too wide."], "caution": "Some of these results are doubtful; see the notes after them.", "structure": {"cell": {"a": 4.58, "c": 9.005}, "sites": [["Pt", "2a", 0, 0, 0], ["Al", "2a", 0, 0, 0.334], ["Ta", "2a", 0, 0, 0.6698], ["O", "4c", 0.1902, 0.1902, 0.4968], ["O", "4c", 0.1906, 0.1906, 0.1745], ["O", "4c", 0.2064, 0.2064, 0.8287]], "relaxed_in": "r²SCAN", "starting_structure": "a calculated one from the Alexandria database"}, "values": {"r²SCAN_gap_without_the_coupling_eV": 1.48, "r²SCAN_gap_with_the_coupling_eV": 1.54, "valence_top_at": "near k = (0.5, 0.5, 0.17)", "conduction_bottom_at": "Γ", "valence_spin_splitting_meV": 0, "conduction_spin_splitting_meV": 0, "conduction_spin_splitting_coefficient_α_eV_Å": 0.05}, "ground_state": {"method": "r²SCAN", "program": "dft", "energy_above_hull_meV_per_atom": 28, "magnetic_order": "none"}, "notes_on_the_results": {"notes": ["r²SCAN's gap with the coupling, 1.54 eV, is well under HSE06's with spin–orbit coupling, 2.83, which can make the spin splittings many times too large.", "Without the coupling, neither edge is a threefold level that lies clear of the other bands, so no split-off energy is given.", "Spins at the valence edge: the band's two branches lie within 1 meV of each other. The edge lies 0.116 Å⁻¹ from M, where time reversal makes them meet, and 1.4 meV higher than the band there. That is more than the splitting, so the edge has been moved by something else, and no linear coefficient describes it.", "Spins at the conduction edge: the band's two branches lie within 1 meV of each other. Near Γ they part by 2αk, with a linear coefficient α of 0.05 eV Å across [0 0 1] and next to nothing along it. The spins circle round the point at right angles to k, in Rashba's pattern. Their component along any one axis makes up at most 50% of their squared length, with each direction of k weighted by its splitting squared. Rashba's pattern makes up 100% of the spins' squared length, with the same weights."]}, "run_times": {"this_property": ["r²SCAN+SOC single point with band energies (18 atoms, 75 k-points, with a search for the band edges over many further k-points): 60 s on 16 vCPUs (Intel Xeon)."]}}